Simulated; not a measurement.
{"formula": "Fe4N", "space_group": "Pm-3m", "property": "relaxed structure and ground state", "method": {"name": "r²SCAN+rVV10", "program": "dft", "in_general": "The crystal is relaxed with density functional theory in a plane-wave PAW code, using r²SCAN+rVV10, with spin. That is r²SCAN, a meta-GGA functional, with the nonlocal rVV10 term for dispersion forces. DFT starts from a learned potential's guess (PET-MAD or PET-OMat) where that lies near the starting structure, and from the starting structure too where the guess goes far. A few collinear magnetic orders are tried wherever a moment survives, and the relaxation keeps the starting symmetry unless such an order lowers it. All this is at 0 K, for perfectly ordered crystals, without zero-point energy, spin–orbit coupling or a Hubbard U.", "caveats": ["In our tests, without rVV10, r²SCAN made most magnetic metals' net moments too large, a few by over half. A weak moment can be several times too large, and even a large one may not be real.", "This is the accepted structure, with N in an octahedron of Fe. It has also been described in P-43m."]}, "notes": ["In our tests, without rVV10, r²SCAN made most magnetic metals' net moments too large, a few by over half. A weak moment can be several times too large, and even a large one may not be real."], "structure": {"cell": {"a": 3.781}, "sites": [["Fe", "1a", 0, 0, 0], ["Fe", "3c", 0, 0.5, 0.5], ["N", "1b", 0.5, 0.5, 0.5]], "relaxed_in": "r²SCAN+rVV10", "starting_structure": "a calculated one from the Alexandria database", "before_relaxation": {"space_group": "Pm-3m", "cell": {"a": 3.793}, "sites": [["Fe", "1a", 0, 0, 0], ["Fe", "3c", 0, 0.5, 0.5], ["N", "1b", 0.5, 0.5, 0.5]]}}, "values": {"volume_Å3_per_atom": 10.81, "density_g_per_cm3": 7.29, "formation_energy_eV_per_atom": -0.083, "cohesive_energy_eV_per_atom": 4.98, "band_gap_eV": 0.0, "magnetic_order": "ferromagnetic", "net_spin_moment_μB_per_formula_unit": 10.87, "largest_atomic_spin_moment_μB": 3.12}, "notes_on_the_results": {"notes": ["Relaxed Fe₄N: space group Pm-3m, 5 atoms in the primitive cell, 10.81 Å³ per atom, 7.29 g/cm³", "Neighbours: Fe1 has 12 Fe at 2.67 Å [cuboctahedron]. Fe2 has 2 N at 1.89 Å (180° apart) and 12 Fe at 2.67 Å. N has 6 Fe at 1.89 Å [NFe₆ octahedron].", "Formation energy: −0.083 eV per atom, from ferromagnetic bcc Fe (space group Im-3m) and N₂ molecules.", "Cohesive energy: 4.98 eV per atom, from free atoms. The elements' own are Fe 4.92, N 4.80. The calculated values leave out spin–orbit coupling.", "Magnetism: ferromagnetic, with a net moment of 10.87 μB per formula unit (μ₀M = 2.343 T). The pairs that N bridges at over 140° are Fe–N–Fe at 3.78 Å (180°). The moments within atomic spheres, whose radii are about 0.4 of each atom's shortest bond and so grow with it, are Fe1 3.12, Fe2 2.51, N 0.07 μB.", "This is the lowest state found from 11 collinear starts. On the structure relaxed from parallel spins, rougher runs with fewer k-points give the states these energies in meV per Fe, by the share of pairs that are opposed: parallel, 0; 1/3 of Fe1–Fe2 at 2.67 Å, 2/3 of Fe2–Fe2 at 2.67 Å and none of bridged Fe2–Fe2 at 3.78 Å, +123; 1/4 of Fe1–Fe2 at 2.67 Å, 1/4 of Fe2–Fe2 at 2.67 Å and half of bridged Fe2–Fe2 at 3.78 Å, +130; half of Fe1–Fe2 at 2.67 Å, half of Fe2–Fe2 at 2.67 Å and all of bridged Fe2–Fe2 at 3.78 Å, +220. With each relaxed and with the full k-points, the best other state of short period (2/3 of Fe1–Fe2 at 2.67 Å, 2/3 of Fe2–Fe2 at 2.67 Å and none of bridged Fe2–Fe2 at 3.78 Å) lies 273 meV per Fe higher. An order that turns over less often, as with two layers up and two down, or unevenly, as with one spin in four, lies closer to parallel spins, at +107 meV per Fe with the full k-points, but isn't counted as the best other state. The list leaves out further states, from +136 up.", "Band gap (r²SCAN+rVV10): none, so it is a metal. The density of states at the Fermi level, averaged over about 0.1 eV, is 0.48 per eV per atom. Its spin polarisation is 57%, in favour of the minority spin."]}, "run_times": {"this_calculation": ["The learned potential PET-OMat, first guess at the structure, which DFT may not use (5 atoms): 9 s on 4 vCPUs (AMD EPYC).", "r²SCAN+rVV10 single point, 15 runs: from 4 s (5 atoms, 9×9×9 k-mesh, spin-polarised, light settings) to 17 s (5 atoms, 1,568 k-points, spin-polarised) on 4 vCPUs, summing to 2.5 min.", "r²SCAN+rVV10 single point, 2 runs (spin-polarised): 10 s (10 atoms, 784 k-points) and 13 s (20 atoms, 256 k-points, light settings) on 16 vCPUs (Intel Xeon).", "r²SCAN+rVV10 relaxation (5 atoms, 686 k-points, spin-polarised, 5 steps): 7 s on 4 vCPUs (AMD EPYC).", "r²SCAN+rVV10 relaxation, 2 runs (spin-polarised): 9 s (5 atoms, 686 k-points, 6 steps) and 24 s (10 atoms, 384 k-points, 7 steps) on 16 vCPUs (Intel Xeon).", "r²SCAN+rVV10 single point, 2 runs (5 atoms, spin-polarised): 12 s (9×9×9 k-mesh, light settings) and 37 s (1,568 k-points) on 4 vCPUs (AMD EPYC).", "r²SCAN+rVV10 relaxation (5 atoms, 686 k-points, spin-polarised, 8 steps): 81 s on 16 vCPUs (Intel Xeon).", "r²SCAN+rVV10 single point with band energies (5 atoms, 1,458 k-points, bands at 140 k-points, spin-polarised): 15 s on 4 vCPUs (AMD EPYC).", "Together these used 52 vCPU-minutes."]}}